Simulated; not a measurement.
{"formula": "Mn2AsTe2", "space_group": "R-3m", "property": "band gap", "method": {"name": "HSE06, without phonons or spin–orbit coupling", "program": "dft", "known_error": "In our tests HSE06 left no gap in two magnets that are measured to have one of about 1 eV or more."}, "notes": ["The calculation keeps the crystal's symmetry, so it could miss a gap that needs orbitals or charges to order, or atoms to pair.", "The remaining notes are on the crystal's structure and ground state.", "r²SCAN+rVV10 can give a metal moments that are too large, or that the real one lacks, and can choose the wrong order.", "r²SCAN's large moments on Mn made several metals' volumes over 5% too large in our tests."], "structure": {"cell": {"a": 3.801, "c": 27.44}, "sites": [["Mn", "6c", 0, 0, 0.3863], ["As", "3a", 0, 0, 0], ["Te", "6c", 0, 0, 0.2228]], "relaxed_in": "r²SCAN+rVV10", "starting_structure": "a calculated one from the Alexandria database"}, "values": {"band_gap_eV": 0.0}, "ground_state": {"method": "r²SCAN+rVV10", "program": "dft", "energy_above_hull_meV_per_atom": 68, "band_gap_eV": 0.0, "band_gap_with_spin_orbit_eV": 0.0, "magnetic_order": "ferromagnetic"}, "notes_on_the_results": {"notes": ["Neither spin has a gap at the Fermi level in HSE06."]}, "run_times": {"this_property": ["HSE06 single point with band energies, 2 runs (5 atoms, 144 k-points, bands at 6 k-points, spin-polarised): 35 to 44 s each on 16 vCPUs (AMD EPYC).", "PBEsol+U single point, 2 runs (5 atoms, 25 k-points, spin-polarised): 5 s each on 4 vCPUs (AMD EPYC).", "PBEsol+U search for the lowest filling of the orbitals (5 atoms, 25 k-points, spin-polarised, light settings): 3 s on 4 vCPUs (AMD EPYC).", "Together these used 22 vCPU-minutes."]}}